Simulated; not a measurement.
{"formula": "Ti6CS2", "space_group": "C2/m", "property": "Bader charges", "method": {"name": "r²SCAN, with Bader's analysis of the density", "program": "our DFT code", "known_error": "In our tests on over 100 crystals, our DFT code's and VASP's mean charges of an element differed by 0.01 e in the median, and by about 0.3 e at most, in perchlorates, where our DFT code's match a calculation with all the electrons."}, "notes": ["Sites are numbered by element in the order of the structure's list, and are given only where an element's atoms differ by 0.05 e or more.", "A Bader charge is not an oxidation state: in a salt it's usually smaller, and in an alloy it also counts how the atoms share the space.", "Our own script averages the atoms' charges, and gives any maximum of the density on a bond between two like atoms of a non-metal or metalloid to those atoms.", "Electrons between the atoms, as in an electride, count as an atom's unless the density has a maximum there."], "values": {"mean_charges_e": {"Ti": 0.94, "C": -2.1, "S": -1.76}, "charges_of_unlike_sites_e": {"Ti1": 1.02, "Ti2": 0.51, "Ti3": 1.28}, "mean_basin_volumes_Å3": {"Ti": 12.2, "C": 13.1, "S": 18.9}}, "structure": {"cell": {"a": 10.017, "b": 3.221, "c": 7.702, "beta": 90.9}, "sites": [["Ti", "4i", 0.0539, 0, 0.7377], ["Ti", "4i", 0.3554, 0, 0.5585], ["Ti", "4i", 0.365, 0, 0.9498], ["C", "2a", 0, 0, 0], ["S", "4i", 0.2545, 0, 0.2508]], "relaxed_in": "r²SCAN", "starting_structure": "a calculated one from the Alexandria database"}, "ground_state": {"method": "r²SCAN", "program": "our DFT code", "energy_above_hull_meV_per_atom": 10, "magnetic_order": "none"}, "run_times": {"this_property": ["Our DFT code, r²SCAN single point with Bader charges (9 atoms, 750 k-points): 15 s on 16 vCPUs (AMD EPYC)."]}}